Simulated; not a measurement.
{"formula": "Sr3ScRhO6", "space_group": "R-3c", "property": "phonon spectrum", "method": {"name": "harmonic phonons by finite displacements in r²SCAN", "program": "The DFT code for the forces and phonopy 4.13 for the interpolation, with our own scripts for the force constants and sums", "known_error": "In our tests of r²SCAN on insulators without moments, the highest optical frequency at Γ, without any longitudinal shift, was typically 1.3% from the measured one (91 crystals) and the entropy at 298 K 1.2% (62), with nine in ten within about 6 and 4%, but one soft polar mode was 30% too low."}, "notes": ["The force constants are from frozen waves at 4 distinct wavevectors, on a superlattice that is at least 13 Å across.", "The LO–TO splitting is from Born charges and ε∞ found by perturbation theory with r²SCAN.", "The optical frequencies at Γ are without the shift of the longitudinal modes.", "The sums over the modes are given whether or not the crystal survives to each temperature, and leave out anharmonicity and thermal expansion.", "An instability between the calculated wavevectors could be missed, as could a weak one to a uniform strain.", "The Debye temperature is that of a Debye spectrum with the same mean frequency, and can lie far from the usual one, which rests on the sound waves.", "The dispersion's lines are in the reciprocal axes of the conventional cell, and run from Γ up to the wave that doubles the primitive cell. A point with * is interpolated, which is least sure for the lowest branches, and can make a real mode imaginary. At ζ = 0 the longitudinal modes have their shift for that direction.", "Wavevectors q are in the reciprocal axes of the conventional cell.", "The remaining notes are on the crystal's structure and ground state.", "In our tests on compounds of Rh, Ir, Pd, Pt or Au with oxygen or a halogen, the gap in r²SCAN was typically 30 to 50% narrower than HSE06's, which may itself be too wide."], "structure": {"cell": {"a": 9.681, "c": 11.036}, "sites": [["Sr", "18e", 0.3695, 0, 0.25], ["Sc", "6a", 0, 0, 0.25], ["Rh", "6b", 0, 0, 0], ["O", "36f", 0.0206, 0.1733, 0.381]], "relaxed_in": "r²SCAN", "starting_structure": "a calculated one from the Materials Project"}, "values": {"has_imaginary_modes": false, "highest_frequency_cm-1": 639, "optical_frequencies_at_gamma_cm-1": [115, 117, 117, 122, 127, 127, 128, 141, 145, 145, 151, 151, 158, 172, 172, 177, 180, 180, 184, 184, 213, 219, 219, 220, 237, 255, 268, 269, 269, 276, 276, 286, 304, 325, 325, 347, 347, 368, 368, 370, 370, 379, 379, 383, 383, 395, 407, 407, 415, 483, 501, 515, 515, 516, 543, 549, 549, 557, 557, 579, 579, 590, 615], "highest_longitudinal_frequency_at_gamma_cm-1": 639, "frequencies_at_zone_boundary_cm-1": {"q = (1/2, 0, 1/2)": [77, 77, 88, 88, 119, 119, 124, 124, 137, 137, 142, 142, 145, 145, 152, 152, 169, 169, 174, 174, 192, 192, 201, 201, 204, 204, 228, 228, 231, 231, 275, 275, 300, 300, 316, 316, 331, 331, 347, 347, 359, 359, 373, 373, 377, 377, 387, 387, 395, 395, 434, 434, 497, 497, 520, 520, 530, 530, 546, 546, 569, 569, 605, 605, 610, 610], "q = (0, 1/2, 1)": [92, 101, 105, 107, 114, 114, 115, 124, 125, 133, 135, 142, 143, 155, 155, 162, 167, 169, 180, 180, 181, 185, 192, 198, 202, 210, 238, 238, 239, 265, 265, 269, 271, 275, 295, 309, 314, 334, 343, 349, 349, 364, 372, 372, 377, 379, 383, 400, 407, 407, 408, 459, 489, 501, 511, 518, 531, 535, 543, 560, 579, 579, 583, 595, 619, 621], "q = (0, 0, 3/2)": [116, 116, 116, 116, 116, 116, 135, 135, 135, 135, 144, 144, 144, 144, 155, 155, 167, 167, 180, 180, 181, 181, 181, 181, 192, 192, 225, 225, 225, 225, 293, 293, 293, 293, 298, 298, 314, 314, 351, 351, 351, 351, 376, 376, 376, 376, 402, 402, 402, 402, 415, 415, 493, 493, 532, 532, 532, 532, 555, 555, 591, 591, 591, 591, 609, 609]}, "dispersion_cm-1": {"(ζ, 0, 0)": {"ζ = 0": [0, 0, 0, 115, 117, 117, 122, 127, 127, 128, 141, 145, 145, 151, 151, 158, 172, 172, 177, 180, 182, 184, 213, 219, 219, 220, 237, 246, 255, 268, 269, 271, 276, 276, 286, 304, 325, 329, 347, 347, 368, 368, 370, 370, 379, 381, 383, 383, 395, 407, 415, 428, 483, 501, 515, 516, 521, 543, 549, 549, 557, 579, 579, 590, 615, 639], "ζ = 3/4*": [88, 97, 100, 102, 113, 120, 125, 126, 130, 130, 140, 145, 146, 154, 158, 159, 163, 167, 172, 177, 180, 184, 193, 199, 209, 218, 226, 240, 242, 249, 265, 266, 274, 283, 297, 309, 322, 326, 341, 345, 364, 369, 373, 374, 375, 379, 383, 388, 408, 408, 412, 453, 485, 502, 518, 518, 527, 539, 539, 564, 578, 579, 587, 596, 616, 619], "ζ = 3/2": [92, 101, 105, 107, 114, 114, 115, 124, 125, 133, 135, 142, 143, 155, 155, 162, 167, 169, 180, 180, 181, 185, 192, 198, 202, 210, 238, 238, 239, 265, 265, 269, 271, 275, 295, 309, 314, 334, 343, 349, 349, 364, 372, 372, 377, 379, 383, 400, 407, 407, 408, 459, 489, 501, 511, 518, 531, 535, 543, 560, 579, 579, 583, 595, 619, 621]}, "(ζ, ζ, 0)": {"ζ = 0": [0, 0, 0, 115, 117, 117, 122, 127, 127, 128, 141, 145, 145, 151, 151, 158, 172, 172, 177, 180, 182, 184, 213, 219, 219, 220, 237, 246, 255, 268, 269, 271, 276, 276, 286, 304, 325, 329, 347, 347, 368, 368, 370, 370, 379, 381, 383, 383, 395, 407, 415, 428, 483, 501, 515, 516, 521, 543, 549, 549, 557, 579, 579, 590, 615, 639], "ζ = 1/3*": [68, 78, 105, 110, 116, 119, 123, 128, 131, 132, 136, 137, 145, 146, 156, 156, 165, 165, 173, 176, 184, 191, 197, 205, 213, 220, 233, 239, 246, 261, 268, 272, 272, 277, 284, 307, 318, 342, 342, 344, 356, 366, 371, 373, 373, 377, 385, 395, 401, 407, 413, 451, 487, 507, 511, 519, 524, 542, 542, 558, 565, 583, 583, 593, 618, 628], "ζ = 1/2": [92, 101, 105, 107, 114, 114, 115, 124, 125, 133, 135, 142, 143, 155, 155, 162, 167, 169, 180, 180, 181, 185, 192, 198, 202, 210, 238, 238, 239, 265, 265, 269, 271, 275, 295, 309, 314, 334, 343, 349, 349, 364, 372, 372, 377, 379, 383, 400, 407, 407, 408, 459, 489, 501, 511, 518, 531, 535, 543, 560, 579, 579, 583, 595, 619, 621]}, "(0, 0, ζ)": {"ζ = 0": [0, 0, 0, 115, 117, 117, 122, 127, 127, 128, 145, 145, 151, 151, 152, 158, 172, 172, 177, 180, 180, 184, 184, 213, 219, 219, 220, 237, 256, 268, 269, 269, 276, 276, 286, 325, 325, 341, 347, 347, 368, 368, 370, 370, 379, 379, 383, 383, 407, 407, 415, 472, 483, 515, 515, 516, 543, 549, 549, 557, 557, 579, 579, 590, 612, 615], "ζ = 3/4*": [73, 73, 111, 111, 112, 120, 120, 125, 130, 130, 130, 135, 150, 153, 155, 155, 172, 172, 179, 183, 183, 187, 187, 201, 205, 212, 222, 222, 231, 231, 274, 289, 289, 294, 299, 324, 326, 326, 341, 341, 368, 368, 376, 376, 378, 378, 383, 383, 402, 407, 407, 464, 490, 496, 520, 520, 528, 534, 534, 568, 568, 592, 598, 598, 603, 613], "ζ = 3/2": [116, 116, 116, 116, 116, 116, 135, 135, 135, 135, 144, 144, 144, 144, 155, 155, 167, 167, 180, 180, 181, 181, 181, 181, 192, 192, 225, 225, 225, 225, 293, 293, 293, 293, 298, 298, 314, 314, 351, 351, 351, 351, 376, 376, 376, 376, 402, 402, 402, 402, 415, 415, 493, 493, 532, 532, 532, 532, 555, 555, 591, 591, 591, 591, 609, 609]}}, "density_of_states": {"bin_width_cm-1": 40, "percent_of_modes": [0, 1, 7, 15, 12, 8, 5, 7, 6, 12, 4, 1, 5, 7, 6, 4]}, "mean_frequency_cm-1": 308, "mean_frequency_by_element_cm-1": {"Sr": 148, "Sc": 297, "Rh": 258, "O": 398}, "debye_temperature_of_the_mean_frequency_K": 590, "widest_gap_cm-1": 11, "branch_groups": [{"branches": 52, "range_cm-1": [0, 472], "kinetic_energy_percent": {"O": 45, "Sr": 34, "Sc": 11}}, {"branches": 14, "range_cm-1": [483, 639], "kinetic_energy_percent": {"O": 91}}], "zero_point_energy_meV_per_atom": 57.2, "vibrational_free_energy_meV_per_atom": {"50 K": 57, "100 K": 56, "200 K": 46, "298 K": 27, "600 K": -66, "1000 K": -247}, "vibrational_entropy_J_per_K_mol_atoms": {"50 K": 1.1, "100 K": 5.1, "200 K": 14.0, "298 K": 21.5, "600 K": 37.0, "1000 K": 49.3}, "isochoric_heat_capacity_J_per_K_mol_atoms": {"50 K": 3.0, "100 K": 9.0, "200 K": 16.7, "298 K": 20.3, "600 K": 23.6, "1000 K": 24.4}, "isochoric_specific_heat_at_298_K_J_per_g_K": 0.441, "mean_on_site_force_constant_N_per_m": {"Sr": 125, "Sc": 264, "Rh": 527, "O": 167}, "rms_displacement_along_one_axis_at_298_K_Å": {"Sr": 0.073, "Sc": 0.063, "Rh": 0.054, "O": 0.079}, "rms_displacement_along_one_axis_at_0_K_Å": {"Sr": 0.038, "Sc": 0.039, "Rh": 0.029, "O": 0.056}, "rms_displacement_by_axis_at_298_K_Å": {"Sr": {"c": 0.074, "perpendicular to c": 0.072}, "Sc": {"c": 0.061, "perpendicular to c": 0.064}, "Rh": {"c": 0.051, "perpendicular to c": 0.056}, "O": {"c": 0.074, "perpendicular to c": 0.082}}}, "ground_state": {"method": "r²SCAN", "program": "dft", "energy_above_hull_meV_per_atom": 0, "magnetic_order": "none"}, "notes_on_the_results": {"notes": ["The zone's boundary is listed only where a wave doubles the cell. The softest mode there has 57% of its kinetic energy on Sr, 18% on O and 17% on Rh, and moves the atoms mostly perpendicular to c."]}, "run_times": {"this_property": ["r²SCAN single point (22 atoms, 4×4×4 k-mesh): 23 s on 4 vCPUs (AMD EPYC).", "r²SCAN single point, 56 runs: from 11 s (22 atoms, 4×4×4 k-mesh) to 40 s (44 atoms, 32 k-points) on 16 vCPUs (AMD EPYC), summing to 27 min.", "r²SCAN DFPT permittivity and Born charges with their ground state (22 atoms, 54 k-points, further k-points of its own for the field's response): 20 s on 16 vCPUs (AMD EPYC).", "phonopy, phonon spectrum and thermal properties from given force constants (22 atoms): 4 s on 4 vCPUs (AMD EPYC).", "phonopy, phonon density of states from given force constants (22 atoms): 3 s on 4 vCPUs (AMD EPYC).", "phonopy, phonon dispersion from given force constants (22 atoms): 2 s on 4 vCPUs (AMD EPYC).", "Together these used 7.2 vCPU-hours."]}}